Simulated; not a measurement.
{"step": "CH2NH2* → CHNH2* + H*", "face": "Ir(111)", "about": "Part of a network of reactions for the thermal atomic layer deposition of Ir on itself. The slab was cut from the crystal at rev-vdW-DF2's lattice (a = 3.859 Å), and is 11.1 Å thick, with its lowest 67% of atoms held. In rev-vdW-DF2's tests of this slab with Cl, CO and an adatom, a finer k-mesh than the energies' moved an energy of adsorption by up to 0.02 eV (1.0%), a wider cell (where the site was the same) by 0.05 eV (2.3%), and more held layers by 0.06 eV (2.9%), where the percentages are of those energies' mean size.", "method": "Plane-wave PAW DFT in our DFT code. rev-vdW-DF2 made the structures and vibrations, from starts that learned potentials proposed, and r²SCAN+rVV10, optB88-vdW and RPBE are single points on those structures. optB88-vdW is close kin to rev-vdW-DF2, so their agreement shows little, and RPBE has no dispersion, so it binds large fragments too weakly. A star marks what is adsorbed. Each fragment is alone in its cell on a clean face, where a film that grows is crowded and rough. Energies are electronic, with no zero-point energy unless they say so. The slab is Ir96, with its lowest 64 atoms held, in a cell of 1.03 nm² by 27.5 Å, with a dipole correction. Its k-mesh is 2×2 shifted for structures and 3×3 shifted for energies, which are extrapolated from a Gaussian smearing of 0.2 eV. Each energy had a search for lower electronic states. rev-vdW-DF2's also tested for a magnet, and the other methods have spin only where it found one. Wavenumbers are with the slab held still, so by the reduced mass the stretch of a bond to one of its atoms is too low, by up to about half where that atom is much the lighter. Reactants and products are each at their lowest found, and apart, from runs that aren't among those timed here. Atoms count as bonded within 1.22 times the sum of their covalent radii plus 0.1 Å, and hollows of different stacking aren't told apart.", "search": "The learned potential PET-MAD began 18 scans and 40 guesses with the bonds half made, and refined the lowest, which it also tried at 24 other places. Another learned potential climbed from 32 copies of the lowest tops. DFT tried 1 of the lowest paths, and a lower one may exist. Moves between sites and conformers are taken to be faster than the step. One calculator jumped between all these structures, which is the likely cause of any warning on its trajectory's energy.", "known_errors": ["Against 15 barriers of small molecules on Ru, Rh, Ir and NiAl, derived from measurements (three are those of functionals that match molecular beams, one of them RPBE), the mean absolute error was 0.41 eV (46% of the mean size) in rev-vdW-DF2, 0.50 (55%) in r²SCAN+rVV10, 0.35 (39%) in optB88-vdW and 0.16 (18%) in RPBE. On average rev-vdW-DF2 put the 7 from the gas 0.56 eV (77%) too low, the 5 splittings on the surface 0.29 eV (31%) too low and the 3 recombinations 0.28 eV (22%) too high. In rev-vdW-DF2, 29 differences between them of over 0.2 eV (0.87 on average) were 58% off, and 86% had the right sign. So rev-vdW-DF2 missed our pass mark (0.2 eV and 25%, with differences under 50% off and 85% right in sign). RPBE met it. Trends between faces are barely tested. No measured case had a halogen, a precursor or a large ligand, or was on Mo or a silicide.", "A random 162 steps were searched again on PET-MAD alone, about three times as hard and from another seed. In rev-vdW-DF2 its top was over 0.1 eV lower (about 14% of a typical barrier) in 24, and that much higher in 11. Only 10 of the lower ones were converged saddles that lead to the products, and those were at most 0.5 eV lower.", "As a test of the program alone, VASP made r²SCAN+rVV10 single points on the same structures for 1099 steps of smaller fragments without spin. Its barriers differed from our DFT code's by a mean 0.004 eV (0.6% of their mean size), and by at most 0.03."], "outcome": "The top is a saddle that was converged on DFT's forces, with a negative curvature along its mode. DFT relaxations from its two sides gave the structures before and after it. Those could stop at 0.05 eV/Å, so either may be a shelf and no true minimum.", "top_above_the_reactants_eV": {"rev-vdW-DF2": 0.51, "r²SCAN+rVV10": 0.45, "optB88-vdW": 0.63, "RPBE": 0.61, "range": "0.18 eV, 33% of their mean size (0.18 eV without RPBE)"}, "reaction_energy_eV": {"rev-vdW-DF2": -0.14, "r²SCAN+rVV10": -0.21, "optB88-vdW": -0.06, "RPBE": -0.04, "range": "0.17 eV, 151% of their mean size (0.15 eV without RPBE)", "signs": "agree"}, "rates": {"about": "By transition-state theory, at kT/h over the highest in free energy of the top and the two sides, with no tunnelling, diffusion or count of equivalent paths. Where two fragments meet, a constant is per site, and is to be multiplied by both coverages. The adsorbate's atoms vibrate harmonically on a rigid slab, with imaginary modes and those under 50 cm⁻¹ raised to that, which understates the entropy of what is loosely bound.", "°C": [200, 300, 400], "forward": {"rev-vdW-DF2_zero_point_change_to_the_top_eV": -0.14, "rev-vdW-DF2_prefactor_over_the_top_at_300_°C_per_s": "3.6e+12", "log10_rate_constant_per_s": {"rev-vdW-DF2": [8.6, 9.3, 9.8], "r²SCAN+rVV10": [9.3, 9.9, 10.3], "optB88-vdW": [7.3, 8.3, 9.0], "RPBE": [7.5, 8.4, 9.1], "range": [2.0, 1.6, 1.3], "range_without_RPBE": [2.0, 1.6, 1.3]}}, "backward": {"rev-vdW-DF2_zero_point_change_to_the_top_eV": -0.01, "rev-vdW-DF2_prefactor_over_the_top_at_300_°C_per_s": "6.2e+12", "log10_rate_constant_per_s": {"rev-vdW-DF2": [5.9, 7.1, 8.0], "r²SCAN+rVV10": [5.9, 7.1, 7.9], "optB88-vdW": [5.6, 6.8, 7.7], "RPBE": [5.9, 7.1, 8.0], "range": [0.3, 0.3, 0.3], "range_without_RPBE": [0.3, 0.3, 0.3]}}}, "in_rev-vdW-DF2": {"apart": {"CH2NH2*": "C to 1 Ir; N to 1 Ir", "CHNH2*": "C to 2 Ir; N to 1 Ir", "H*": "H to 1 Ir"}, "along_the_path": {"before": {"eV_against_the_top_on_the_structures_mesh": -0.47, "parting_C1–H2_Å": 1.1, "bonded": "C to 1 Ir; N to 1 Ir"}, "top": {"eV_against_the_top_on_the_structures_mesh": 0.0, "parting_C1–H2_Å": 1.43, "bonded": "C to 2 Ir; H to 1 Ir; N to 1 Ir"}, "after": {"eV_against_the_top_on_the_structures_mesh": -0.57, "parting_C1–H2_Å": 2.83, "bonded": "C to 2 Ir; H to 2 Ir; N to 1 Ir"}}, "at_the_top": {"bonds_to_the_slab_Å": {"C1–Ir(s)": [2.08, 2.2], "H2–Ir(s)": [1.68], "N4–Ir(s)": [2.14]}, "own_bonds_Å": {"C1–H3": 1.1, "C1–N4": 1.48, "N4–H5": 1.03, "N4–H6": 1.03}, "bader_charge_e": -0.01, "bader_charges_e": {"C1": 0.07, "H2": 0.01, "H3": 0.07, "N4": -0.95, "H5": 0.39, "H6": 0.4}, "work_function_eV": {"clean": 5.75, "with_it": 4.62}, "d_band_centre_of_the_bonded_atoms_when_clean_eV": -2.13, "largest_move_of_a_slab_atom_Å": 0.14, "wavenumbers_cm-1": "686i 210 255 355 439 584 666 701 936 968 1025 1119 1202 1539 1912 2957 3298 3386", "structure_Å": "C1 0.00 0.00 1.73; H2 -1.00 1.01 1.81; H3 -0.46 -0.52 2.59; N4 1.24 0.75 2.06; H5 1.08 1.60 2.60; H6 1.93 0.15 2.53; Ir(s) -1.03 1.12 0.13; Ir(s) 0.36 -1.24 0.10; Ir(s) 1.80 1.14 0.04"}}, "run_times": ["a search for a fragment's poses with the learned potential PET-MAD (102 atoms): 200 s on 16 vCPUs (AMD EPYC).", "a search for a step's saddles with the learned potential PET-MAD (102 atoms): 1,248 s on 16 vCPUs (AMD EPYC).", "rev-vdW-DF2 search for a saddle and its ends in our DFT code, with the learned potential PET-MAD choosing the steps (102 atoms): 962 s on 16 vCPUs (AMD EPYC).", "rev-vdW-DF2 relaxation of a slab in our DFT code (96 atoms): 58 s on 16 vCPUs (AMD EPYC).", "rev-vdW-DF2 single point on a slab in our DFT code, with a search for lower electronic states, 3 runs (96 to 102 atoms): 30 to 576 s each on 16 vCPUs (AMD EPYC).", "r²SCAN+rVV10 single point on a slab in our DFT code, with a search for lower electronic states, 2 runs (96 to 102 atoms): 206 to 337 s each on 16 vCPUs (AMD EPYC).", "optB88-vdW single point on a slab in our DFT code, with a search for lower electronic states, 2 runs (96 to 102 atoms): 52 to 135 s each on 16 vCPUs (AMD EPYC).", "RPBE single point on a slab in our DFT code, with a search for lower electronic states, 2 runs (96 to 102 atoms): 39 to 83 s each on 16 vCPUs (AMD EPYC).", "searches for saddles and their ends with a learned potential, and not DFT (102 atoms): 8 s on one shared H100.", "rev-vdW-DF2 force constants of an adsorbate by finite differences in our DFT code (102 atoms): 1,418 s on 16 vCPUs (AMD EPYC)."]}